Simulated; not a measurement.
{"material": "amorphous Hf₇₃Ti₂₇ oxide", "family": "amorphous high-κ oxides", "design": {"base": "Hf", "second": "Ti", "second_percent": 27, "third": null, "third_percent": 0, "fourth": null, "fourth_percent": 0, "nitrogen": 0}, "nominal_atomic_percent": {"Hf": 24.33, "O": 66.67, "Ti": 9.0}, "method": "One cell of this glass, which learned potentials quenched from the melt and DFT then relaxed. One cell's values scatter about the glass's. Springs kept the hot anions from pairing. So fast a quench leaves more disorder than a real glass has, and the composition may really crystallise or unmix. VASP then calculated the cells in r²SCAN+rVV10 at one k-point, without spin. A cell counts as relaxed if no force is over 0.15 eV/Å. A learned potential proposes how the ions follow a strain or a field, and directions in which it slides are pinned. That can leave one cell's modulus a fifth too high. The moduli are Voigt's averages, an upper bound. Neighbours are counted within 1.32 times the cation's usual distance to its three nearest anions, and their means are over the cations. The mean bond length averages each kind of bond's median. The formation energy is from the elements' crystals and molecules, whose runs had their own cutoff and k-meshes, with no correction. The electrons' responses are plain r²SCAN's. The spectrum is of independent electrons on a finer mesh, with the empty bands raised by HSE06's shift. Tauc's line is fitted where α is 30,000 to 200,000 per cm, and no gap is given where it ends well below the cells' lowest transitions. The index is at 633 nm, from ε∞ in a finite field, with that spectrum's dispersion.", "check_against_measurements": {"summary": "Against measurements on dense films and bulk glasses of oxides and oxynitrides, this method's mean error, and its root-mean-square error in a change, were: density 1% low and 5% (45 cases); Young's modulus 18% low and 21% (29 cases); index 1% high and 3% (34 cases); dielectric constant κ 3% low and 37% (76 cases); Tauc gap 13% low and 23% (31 cases, and 1 with no value). Over amorphous materials of all sorts, they were 1% high and 2% for 50 bond lengths, and 1% high and 13% for 53 coordination numbers. No formation energy or thermal conductivity was compared.", "properties": {"density": {"bar": "met", "least_change_taken_as_resolved": "12%"}, "Young's modulus": {"bar": "missed, with an error in a change of 21% (23% among films), against a bar of 11% and 64% for predicting no change", "least_change_taken_as_resolved": "26%"}, "refractive index": {"bar": "missed, with an error in a change of 4.1% among films, against a bar of 3.5% and 19% for predicting no change", "least_change_taken_as_resolved": "7%"}, "dielectric constant κ": {"bar": "missed, with an error in a change of 37% (45% among films), against a bar of 15% and 90% for predicting no change", "least_change_taken_as_resolved": "57%"}, "Tauc gap": {"bar": "missed, with an error in a change of 23%, against a bar of 9% and 39% for predicting no change", "least_change_taken_as_resolved": "26%"}, "mean bond length": {"bar": "missed, with an error in a change of 2.7% among films, against a bar of 2% and 22% for predicting no change", "least_change_taken_as_resolved": "4%"}, "mean coordination number": {"bar": "missed, with an error in a change of 13% (15% among films), against a bar of 10% and 69% for predicting no change", "least_change_taken_as_resolved": "17%"}}}, "atoms_in_the_cell": {"Hf": 24, "O": 66, "Ti": 9}, "density_g_per_cm3": 7.936, "youngs_modulus_gpa": 155.145, "mean_coordination": 6.182, "mean_bond_length_angstrom": 2.063, "formation_energy_ev_per_atom": -3.623, "static_dielectric_constant": 18.713, "refractive_index": 2.146, "tauc_gap_ev": 4.481, "bulk_modulus_gpa": 130.405, "shear_modulus_gpa": 59.592, "electronic_dielectric_constant": 4.439, "hse06_gap_between_levels_at_gamma_ev": 4.392, "failures": [], "structure_from_the_learned_potential": {"cubic_cell_side_angstrom": 10.669, "positions_angstrom": {"Hf": [[4.714, 1.738, 7.736], [8.672, 1.891, 2.896], [0.042, 9.733, 8.46], [4.862, 9.859, 3.605], [5.78, 6.781, 0.602], [10.207, 10.491, 5.165], [10.474, 10.29, 1.125], [2.635, 9.581, 6.392], [2.27, 3.845, 7.724], [3.122, 5.078, 2.941], [9.566, 4.854, 8.214], [4.285, 7.011, 5.93], [6.964, 10.513, 0.731], [1.027, 4.895, 0.131], [2.505, 8.245, 1.516], [5.543, 5.229, 8.259], [0.043, 3.839, 5.182], [6.97, 3.399, 10.438], [0.442, 7.14, 6.258], [7.726, 10.427, 7.675], [9.486, 7.344, 0.648], [2.749, 1.937, 5.108], [2.707, 0.378, 10.034], [4.56, 1.878, 1.879]], "O": [[1.997, 10.287, 8.227], [10.334, 5.748, 1.701], [4.547, 8.945, 5.405], [0.463, 3.592, 9.062], [7.567, 5.818, 8.663], [8.502, 9.205, 1.349], [5.703, 4.888, 10.485], [3.001, 2.205, 8.742], [3.798, 3.074, 6.443], [7.05, 2.671, 4.072], [10.663, 8.411, 4.493], [3.131, 1.812, 0.669], [9.071, 3.732, 6.507], [8.655, 3.288, 9.351], [6.37, 8.897, 7.8], [2.52, 4.398, 1.267], [9.624, 0.392, 7.277], [3.338, 8.804, 10.253], [10.205, 8.946, 10.221], [5.836, 3.232, 8.624], [0.503, 9.211, 6.558], [10.009, 5.986, 9.823], [6.172, 8.712, 10.603], [7.744, 6.286, 0.93], [3.214, 9.102, 3.139], [2.016, 3.663, 4.096], [1.117, 7.567, 8.249], [10.074, 0.225, 3.071], [9.012, 1.195, 0.862], [8.888, 7.267, 2.963], [0.422, 0.726, 9.918], [6.129, 6.601, 6.736], [8.838, 8.698, 8.049], [3.811, 0.564, 6.366], [6.413, 4.008, 6.07], [7.174, 5.405, 3.61], [0.683, 5.09, 6.974], [7.537, 0.313, 9.492], [9.172, 6.496, 6.807], [1.94, 6.709, 2.925], [0.108, 5.805, 4.661], [6.716, 1.312, 6.758], [1.209, 2.631, 6.347], [4.508, 5.64, 4.482], [4.19, 6.763, 1.713], [2.34, 7.513, 5.708], [7.353, 0.271, 2.821], [4.638, 0.121, 9.102], [1.821, 10.2, 1.028], [9.55, 3.798, 3.463], [6.181, 1.853, 0.64], [7.954, 3.629, 1.562], [8.333, 9.584, 5.079], [3.779, 5.475, 7.286], [9.311, 1.747, 4.931], [4.802, 3.722, 2.822], [4.876, 6.881, 9.393], [6.349, 8.483, 3.174], [1.686, 6.929, 0.125], [2.428, 5.205, 9.281], [1.598, 0.255, 5.058], [0.335, 8.372, 1.846], [4.127, 1.168, 3.74], [0.093, 3.153, 0.879], [5.061, 10.535, 1.611], [3.699, 8.268, 7.756]], "Ti": [[8.593, 5.117, 2.464], [4.974, 8.909, 9.058], [0.134, 7.102, 3.306], [5.939, 4.348, 4.266], [10.111, 2.321, 10.202], [8.016, 9.012, 3.324], [7.701, 7.28, 7.54], [2.6, 7.099, 9.168], [7.661, 2.647, 5.835]]}}, "structure_relaxed_by_dft": {"cubic_cell_side_angstrom": 10.648, "positions_angstrom": {"Hf": [[4.717, 1.729, 7.72], [8.65, 1.897, 2.881], [0.045, 9.715, 8.443], [4.857, 9.852, 3.598], [5.772, 6.775, 0.609], [10.197, 10.483, 5.154], [10.448, 10.274, 1.127], [2.622, 9.559, 6.369], [2.27, 3.831, 7.719], [3.121, 5.086, 2.934], [9.555, 4.83, 8.198], [4.269, 7.0, 5.932], [6.962, 10.492, 0.716], [1.023, 4.879, 0.146], [2.494, 8.239, 1.515], [5.531, 5.215, 8.258], [0.059, 3.835, 5.174], [6.963, 3.394, 10.416], [0.431, 7.129, 6.243], [7.713, 10.392, 7.616], [9.477, 7.331, 0.632], [2.756, 1.936, 5.104], [2.706, 0.373, 10.011], [4.555, 1.879, 1.868]], "O": [[1.999, 10.26, 8.207], [10.319, 5.742, 1.703], [4.543, 8.927, 5.392], [0.468, 3.577, 9.049], [7.559, 5.791, 8.645], [8.493, 9.188, 1.36], [5.694, 4.883, 10.472], [2.995, 2.192, 8.727], [3.808, 3.076, 6.435], [7.032, 2.674, 4.062], [10.596, 8.408, 4.485], [3.124, 1.813, 0.661], [9.055, 3.717, 6.497], [8.644, 3.277, 9.332], [6.358, 8.871, 7.783], [2.519, 4.377, 1.269], [9.61, 0.393, 7.257], [3.328, 8.783, 10.232], [10.175, 8.932, 10.196], [5.83, 3.219, 8.616], [0.505, 9.191, 6.54], [10.0, 5.965, 9.799], [6.162, 8.696, 10.588], [7.733, 6.285, 0.914], [3.2, 9.097, 3.141], [2.012, 3.661, 4.097], [1.111, 7.552, 8.233], [10.056, 0.232, 3.064], [8.976, 1.184, 0.849], [8.865, 7.24, 2.956], [0.43, 0.716, 9.898], [6.112, 6.581, 6.731], [8.836, 8.667, 8.002], [3.801, 0.561, 6.352], [6.397, 4.004, 6.062], [7.144, 5.409, 3.606], [0.685, 5.076, 6.956], [7.532, 0.29, 9.445], [9.156, 6.453, 6.787], [1.932, 6.703, 2.922], [0.115, 5.799, 4.651], [6.692, 1.313, 6.748], [1.213, 2.62, 6.346], [4.485, 5.622, 4.491], [4.177, 6.746, 1.721], [2.327, 7.498, 5.69], [7.338, 0.279, 2.825], [4.637, 0.121, 9.086], [1.813, 10.181, 1.025], [9.522, 3.804, 3.468], [6.18, 1.846, 0.641], [7.936, 3.629, 1.564], [8.289, 9.587, 5.093], [3.764, 5.466, 7.291], [9.292, 1.747, 4.913], [4.797, 3.723, 2.813], [4.872, 6.874, 9.385], [6.339, 8.461, 3.149], [1.671, 6.915, 0.134], [2.41, 5.196, 9.273], [1.594, 0.257, 5.04], [0.33, 8.361, 1.842], [4.123, 1.171, 3.734], [0.068, 3.143, 0.887], [5.057, 10.514, 1.608], [3.694, 8.246, 7.737]], "Ti": [[8.573, 5.119, 2.471], [4.972, 8.888, 9.033], [0.132, 7.094, 3.296], [5.916, 4.343, 4.262], [10.1, 2.308, 10.168], [8.003, 8.989, 3.331], [7.694, 7.246, 7.508], [2.595, 7.085, 9.154], [7.645, 2.646, 5.824]]}}, "run_times": ["melt and quench on the learned potential PET-MAD-S 1.6 (with VASP's single points, to correct its pressure), 6 runs (99 to 102 atoms): 3,686 to 6,830 s each on 4 vCPUs (AMD EPYC, Intel Xeon).", "r²SCAN+rVV10 relaxation in VASP, 6 runs (99 to 102 atoms): 587 to 1,866 s each on 16 vCPUs (AMD EPYC, Intel Xeon).", "r²SCAN response to a field in VASP, 4 runs (99 to 102 atoms): 897 to 2,045 s each on 16 vCPUs (AMD EPYC, Intel Xeon).", "r²SCAN+rVV10 force constants in VASP, 4 runs (99 to 102 atoms): 609 to 1,756 s each on 16 vCPUs (AMD EPYC, Intel Xeon).", "r²SCAN+rVV10 elastic constants in VASP, 6 runs (99 to 102 atoms): 1,024 to 3,568 s each on 16 vCPUs (AMD EPYC, Intel Xeon).", "HSE06 levels in VASP, 4 runs (99 to 102 atoms): 161 to 461 s each on 16 vCPUs (AMD EPYC, Intel Xeon).", "r²SCAN optical spectrum in VASP, 4 runs (99 to 102 atoms): 556 to 1,023 s each on 16 vCPUs (AMD EPYC, Intel Xeon)."]}